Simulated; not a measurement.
{"formula": "MnRhAs2", "space_group": "Pmn2_1", "property": "band gap", "method": {"name": "HSE06, without phonons or spin–orbit coupling", "program": "dft", "known_error": "In our tests HSE06 closed several narrow gaps, of up to 0.3 eV, and an optical one of 0.75 eV. A zero can also be false where the real crystal has a lower symmetry."}, "notes": ["The run keeps the crystal's symmetry, so it could miss a gap that needs orbitals or charges to order.", "The remaining notes are on the crystal's structure and ground state.", "r²SCAN can give a metal moments that are too large, or that the real one lacks, and can choose the wrong order."], "values": {"band_gap_eV": 0.0}, "structure": {"cell": {"a": 3.707, "b": 5.605, "c": 6.25}, "sites": [["Mn", "2a", 0, 0.2395, 0], ["Rh", "2a", 0, 0.7483, 0.084], ["As", "2a", 0, 0.0555, 0.3751], ["As", "2a", 0, 0.5359, 0.7092]], "relaxed_in": "r²SCAN", "starting_structure": "a calculated one from the Open Quantum Materials Database"}, "ground_state": {"method": "r²SCAN", "program": "dft", "energy_above_hull_meV_per_atom": 56, "band_gap_eV": 0.0, "magnetic_order": "ferromagnetic"}, "notes_on_the_results": {"notes": ["Neither spin has a gap at the Fermi level in HSE06."]}, "run_times": {"this_property": ["HSE06 single point with band energies (8 atoms, 128 k-points, bands at 8 k-points, spin-polarised): 2.0 min on 16 vCPUs (Intel Xeon).", "HSE06 single point (8 atoms, 128 k-points, spin-polarised): 79 s on 16 vCPUs (Intel Xeon).", "Together these used 53 vCPU-minutes."]}}